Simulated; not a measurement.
{"material": "amorphous Sn₇₂Ga₂₈ oxide", "nominal_atomic_percent": {"Ga": 9.79, "O": 65.03, "Sn": 25.17}, "how_its_cells_were_made": "The learned potential PET-MAD-S 1.6 cooled 6 melts of about 102 atoms (starting temperature 3200 to 3600 K) at 71 to 78 K/ps, with its pressure corrected to DFT's, to 45% of their starting temperature, and then to 300 K in a few ps. VASP, in r²SCAN+rVV10 without spin, then relaxed each glass's atoms and volume at 0 K. Springs kept the hot anions from pairing. So fast a quench leaves more disorder than a real glass has, and the composition may really crystallise or unmix.", "cell": "Number 6 of 6. One cell's values scatter about the glass's.", "atoms_in_the_cell": {"Ga": 10, "O": 67, "Sn": 26}, "structure": {"method": "A learned potential's quench, last relaxed in r²SCAN+rVV10 by our DFT code.", "cubic_cell_side_angstrom": 10.827, "positions_angstrom": {"Ga": [[4.57, 9.0, 5.7], [2.14, 0.63, 5.55], [2.05, 6.28, 6.29], [0.15, 5.69, 3.68], [2.42, 4.09, 0.94], [9.2, 10.35, 1.16], [4.83, 5.37, 8.09], [4.35, 0.41, 8.09], [9.93, 2.09, 7.82], [7.29, 0.87, 7.4]], "O": [[4.01, 2.45, 4.75], [1.99, 7.72, 0.03], [2.59, 5.19, 4.82], [1.34, 7.01, 2.97], [4.29, 8.32, 10.02], [3.69, 5.86, 1.23], [1.51, 9.61, 8.92], [3.91, 3.17, 0.34], [1.24, 2.42, 1.46], [0.23, 0.11, 0.62], [9.54, 4.4, 8.48], [7.9, 9.76, 10.72], [6.15, 1.2, 2.1], [3.03, 7.9, 5.23], [0.09, 6.34, 5.38], [6.1, 7.84, 6.24], [2.76, 1.3, 8.35], [3.81, 10.73, 5.21], [7.0, 7.71, 9.2], [4.66, 7.49, 2.97], [3.55, 6.58, 7.56], [9.87, 3.01, 6.24], [5.57, 1.52, 7.17], [5.17, 0.26, 9.79], [8.42, 6.58, 6.83], [7.39, 7.27, 1.19], [8.39, 4.7, 5.17], [2.78, 0.49, 0.12], [0.05, 9.68, 3.4], [3.95, 3.83, 7.47], [3.69, 0.99, 2.4], [7.33, 6.87, 3.76], [0.51, 2.49, 9.03], [9.43, 8.56, 8.6], [1.1, 4.83, 7.2], [5.89, 4.82, 2.31], [8.23, 9.8, 2.83], [0.87, 5.1, 1.0], [8.36, 0.84, 5.87], [10.58, 0.35, 8.06], [8.81, 1.37, 1.07], [2.53, 9.35, 2.36], [3.08, 3.91, 2.71], [9.65, 1.41, 3.67], [1.23, 7.57, 7.48], [1.74, 2.34, 6.15], [4.06, 9.47, 7.54], [9.74, 6.19, 2.41], [8.26, 1.89, 8.65], [6.85, 10.04, 7.99], [6.12, 2.59, 10.47], [9.96, 8.61, 0.89], [1.56, 1.22, 3.86], [5.16, 5.71, 9.77], [8.53, 3.62, 2.79], [0.26, 3.84, 3.67], [9.84, 3.45, 0.19], [5.25, 5.09, 4.9], [1.13, 9.94, 5.81], [2.07, 4.39, 9.7], [6.32, 4.72, 7.12], [10.12, 6.46, 10.31], [6.53, 2.35, 4.74], [5.4, 9.25, 1.2], [7.56, 4.65, 0.31], [5.84, 9.74, 4.25], [9.28, 9.13, 6.04]], "Sn": [[0.41, 7.09, 1.11], [4.71, 1.33, 0.67], [3.69, 7.95, 1.16], [8.51, 2.72, 4.71], [6.57, 8.52, 2.75], [0.09, 4.66, 9.89], [1.22, 0.6, 9.66], [7.86, 5.5, 2.2], [5.47, 4.48, 0.36], [2.11, 3.2, 4.29], [6.06, 9.33, 10.03], [8.64, 7.82, 10.4], [5.13, 0.88, 3.81], [9.89, 5.09, 6.64], [5.27, 3.29, 6.03], [9.31, 10.37, 4.45], [8.06, 2.69, 10.55], [6.9, 6.04, 5.57], [7.79, 8.39, 7.37], [1.64, 8.72, 4.07], [2.14, 3.25, 7.97], [2.83, 8.12, 8.69], [1.82, 0.45, 1.94], [4.15, 5.53, 3.27], [0.08, 9.26, 7.45], [10.18, 2.68, 2.05]]}}, "density": {"method": "The volume that VASP's r²SCAN+rVV10 gave after the learned potential's quench.", "known_error": "It was 4% from the measured density (root mean square) in 45 oxide glasses and dense films.", "g_per_cm3": 6.35}, "thermal_conductivity": {"method": "Calculated by the harmonic theory of Allen and Feldman, in r²SCAN+rVV10 without spin, by our plane-wave PAW DFT code. That relaxed the cell's atoms again at its volume, to 0.003 eV/Å, and found its force constants by perturbation theory, at 500 eV and Γ. They were interpolated to 4×4×4 wavevectors, with the long-ranged forces of the Born charges. A mode's diffusivity sums its couplings to the others by the heat flux, and we gave that sum's delta function a Gaussian's standard deviation of 1.1 meV, which is four spacings of the lower half of the modes. The modes have Bose–Einstein statistics, and the structure is frozen at every temperature. Anharmonicity, the long free paths of sound waves, any electrons' heat and a film's interfaces are left out.", "known_error": "It usually reads low, and it failed its check on films. For about 55 bulk oxide glasses at room temperature, it gave a median 0.8 of the measured value, and 0.65 to 1.1 for eight in ten. About a quarter of those were measured as diffusivities, which we multiplied by our own heat capacities. For 19 oxide and nitride films the median was 0.8 too, but that range was 0.5 to 1.6, and it predicted the changes between one laboratory's films no better than assuming none. In–Zn and In–Ga–Zn oxides read 0.45 to 0.75, and no oxide of Hf or Zr could be checked. Other temperatures are nearly unchecked, and the cold values can be much lower still, as Si₃N₄'s was at 100 K.", "at_300_k_w_per_m_k": 0.871, "along_x_y_and_z_at_300_k_w_per_m_k": [0.896, 0.87, 0.848], "by_temperature_w_per_m_k": {"100 K": 0.456, "150 K": 0.621, "200 K": 0.735, "250 K": 0.815, "300 K": 0.871, "400 K": 0.941, "500 K": 0.979, "600 K": 1.0}}, "dielectric_response": {"method": "Perturbation theory in r²SCAN+rVV10 by our DFT code, on a shifted 2×2×2 mesh, with the ions' part from the harmonic modes at Γ. One soft mode can dominate that part in a cell.", "known_error": "These weren't themselves checked against measurements. In 356 oxide cells both constants were a median 2% above those of a method in VASP, whose static constant erred by about 25% against measured oxides. That one was 1.6 to 1.8 times too high for five of nine films with much La or Zr, and only 0.4 to 0.6 of the four highest measured constants, those of Nb₂O₅, SrTa₂O₆, LaLuO₃ and a bismuth borate.", "electronic_dielectric_constant": 4.19, "static_dielectric_constant": 13.2, "mean_born_charges_e": {"Ga": 3.13, "O": -2.06, "Sn": 4.11}}, "run_times": ["r²SCAN+rVV10 relaxation, perturbation theory with a field and Allen–Feldman sums in our DFT code (103 atoms): 662 s on 16 vCPUs (AMD EPYC)."]}